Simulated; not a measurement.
{"material": "amorphous As₃₁Sb₂₆S₂₅Se₁₈", "nominal_atomic_percent": {"As": 31.0, "S": 25.0, "Sb": 26.0, "Se": 18.0}, "how_its_cells_were_made": "A learned potential (a NEP) cooled 6 melts of about 100 atoms (starting temperature 1200 K) at 0.7 K/ps, under 0.3 GPa, and another, PET-MAD, annealed them. VASP, in r²SCAN+rVV10 without spin, then relaxed each glass's atoms and volume at 0 K. The melts were cooled under a load, which was chosen to bring six trial glasses near their measured densities. So fast a quench leaves more disorder than a real glass has, and the composition may really crystallise or unmix.", "cell": "Number 4 of 6. One cell's values scatter about the glass's.", "atoms_in_the_cell": {"As": 32, "S": 25, "Sb": 26, "Se": 18}, "structure": {"method": "A learned potential's quench, last relaxed in r²SCAN+rVV10 by our DFT code.", "cubic_cell_side_angstrom": 14.188, "positions_angstrom": {"As": [[0.22, 9.25, 8.58], [1.35, 1.16, 2.9], [5.6, 14.18, 12.39], [11.16, 12.75, 8.03], [12.31, 7.93, 8.5], [13.02, 8.52, 4.88], [1.27, 13.46, 4.52], [8.4, 4.82, 6.47], [5.63, 10.09, 7.04], [3.84, 3.72, 2.79], [12.18, 2.15, 6.52], [4.42, 12.04, 11.78], [10.08, 13.69, 5.97], [12.64, 9.17, 1.23], [11.23, 1.69, 10.08], [13.28, 1.78, 8.68], [5.91, 10.75, 10.31], [13.12, 13.1, 1.49], [13.54, 13.54, 7.98], [9.97, 10.33, 10.01], [12.31, 3.04, 11.81], [10.42, 3.24, 13.45], [9.8, 1.75, 6.91], [6.21, 13.95, 7.07], [1.0, 8.41, 3.75], [11.89, 8.95, 10.75], [11.68, 9.91, 3.36], [8.11, 12.38, 6.74], [1.84, 12.14, 12.2], [13.18, 5.64, 8.97], [9.35, 3.14, 4.93], [13.22, 13.67, 5.57]], "S": [[5.23, 4.01, 13.33], [3.12, 7.82, 0.88], [8.45, 8.64, 9.87], [0.36, 5.6, 1.93], [4.4, 1.27, 1.52], [10.95, 1.23, 0.17], [11.38, 10.75, 6.99], [6.84, 5.47, 5.0], [0.95, 6.54, 12.34], [9.75, 5.02, 9.54], [3.59, 5.78, 3.91], [8.17, 13.4, 9.84], [8.28, 6.1, 12.68], [2.46, 0.86, 7.49], [10.23, 6.58, 2.0], [7.57, 11.66, 4.66], [6.34, 6.73, 8.51], [3.55, 10.73, 3.18], [10.14, 6.27, 6.09], [7.91, 0.02, 1.74], [0.29, 12.01, 3.02], [1.88, 7.38, 6.78], [5.22, 3.41, 7.82], [2.22, 13.1, 0.02], [2.47, 2.59, 4.23]], "Sb": [[2.64, 8.33, 12.74], [13.08, 3.74, 1.3], [4.97, 5.92, 6.57], [10.09, 1.06, 2.49], [3.49, 13.69, 9.24], [11.62, 5.5, 11.1], [2.66, 9.7, 5.39], [6.48, 9.17, 12.39], [11.68, 4.5, 5.17], [6.51, 2.07, 0.28], [3.28, 1.04, 13.48], [7.74, 8.45, 7.5], [9.42, 8.39, 3.48], [4.02, 9.35, 9.06], [7.71, 4.59, 10.82], [10.32, 8.23, 0.12], [1.91, 9.93, 1.64], [13.79, 10.71, 6.28], [2.82, 3.29, 7.84], [9.19, 13.53, 12.1], [2.34, 4.76, 0.67], [6.27, 13.39, 3.43], [1.33, 5.97, 4.85], [1.45, 6.13, 9.95], [6.57, 5.7, 0.27], [7.35, 1.39, 8.95]], "Se": [[4.99, 10.9, 13.8], [6.47, 1.14, 5.13], [8.55, 9.65, 1.35], [1.55, 14.18, 10.97], [13.28, 2.08, 3.29], [2.21, 3.64, 10.35], [9.39, 10.9, 12.29], [12.91, 11.25, 14.16], [7.71, 3.8, 1.75], [0.78, 2.76, 14.02], [13.47, 10.72, 10.28], [11.67, 13.83, 11.32], [5.26, 1.6, 10.66], [8.55, 2.42, 12.12], [2.38, 11.38, 8.64], [10.99, 12.82, 2.55], [5.15, 8.47, 5.3], [4.79, 7.15, 11.93]]}}, "density": {"method": "The volume that VASP's r²SCAN+rVV10 gave after the learned potential's quench.", "known_error": "It was about 4% under the measured density in 32 chalcogenide glasses and films.", "g_per_cm3": 4.53}, "thermal_conductivity": {"method": "Calculated by the harmonic theory of Allen and Feldman, in r²SCAN+rVV10 without spin, by our plane-wave PAW DFT code. That relaxed the cell's atoms again at its volume, to 0.003 eV/Å, and found its force constants by perturbation theory, at 300 eV and Γ. They were interpolated to 4×4×4 wavevectors. The long-ranged forces of the Born charges are left out in this cell, where the filled and empty levels at that k-point, which may be a defect's, lie within 0.5 eV, and the levels there are smeared by 0.05 eV. A mode's diffusivity sums its couplings to the others by the heat flux, and we gave that sum's delta function a Gaussian's standard deviation of 0.43 meV, which is four spacings of the lower half of the modes. The modes have Bose–Einstein statistics, and the structure is frozen at every temperature. Anharmonicity, the long free paths of sound waves, any electrons' heat and a film's interfaces are left out.", "known_error": "It usually reads low, and it failed its check on changes. For about 35 chalcogenide glasses and films at room temperature, it gave a median of about 0.75 of the measured value, and 0.6 to 1.15 for eight in ten. Most bulk selenides read about 0.7, as did Ge₂Sb₂Te₅, the best-measured film, while one laboratory's films and two Te-rich glasses mostly read high. It followed the changes among bulk Ge–Ga–Se glasses, but among like tellurides it did worse than assuming none. Other temperatures are unchecked, and many such glasses soften or crystallise below 600 K.", "at_300_k_w_per_m_k": 0.146, "along_x_y_and_z_at_300_k_w_per_m_k": [0.139, 0.156, 0.144], "by_temperature_w_per_m_k": {"100 K": 0.132, "150 K": 0.14, "200 K": 0.143, "250 K": 0.145, "300 K": 0.146, "400 K": 0.147, "500 K": 0.148, "600 K": 0.148}}, "run_times": ["r²SCAN+rVV10 relaxation, perturbation theory and Allen–Feldman sums in our DFT code (101 atoms): 656 s on 16 vCPUs (AMD EPYC)."]}